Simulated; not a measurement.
{"material": "amorphous Sb₁₈Ge₁₇Te₆₅", "family": "infrared chalcogenide glasses", "design": {"base": "Te", "second": "Ge", "second_percent": 17, "third": "Sb", "third_percent": 18, "fourth": null, "fourth_percent": 0}, "nominal_atomic_percent": {"Ge": 17.0, "Sb": 18.0, "Te": 65.0}, "method": "One cell of this glass, which learned potentials quenched from the melt and DFT then relaxed. One cell's values scatter about the glass's. The melts were cooled under a load, which was chosen to bring six trial glasses near their measured densities. So fast a quench leaves more disorder than a real glass has, and the composition may really crystallise or unmix. VASP then calculated the cells in r²SCAN+rVV10 at one k-point, without spin. A cell counts as relaxed if no force is over 0.15 eV/Å. A learned potential proposes how the ions follow a strain or a field, and directions in which it slides are pinned. That can leave one cell's modulus a fifth too high. The moduli are Voigt's averages, an upper bound. Neighbours are counted within 0.4 Å of the sum of their covalent radii but not across four-membered rings, and their means are over the atoms. The mean bond length averages each kind of bond's median. The formation energy is from the elements' crystals and molecules, whose runs had their own cutoff and k-meshes, with no correction. The electrons' responses are plain r²SCAN's. The spectrum is of independent electrons on a finer mesh, with the empty bands raised by HSE06's shift. Tauc's line is fitted where α is 100,000 to 400,000 per cm. The index is at 1550 nm, from that spectrum alone. The index leaves out the defects' absorption, below the Tauc gap or under 0.25 eV in r²SCAN. A nearly gapless cell's index can be a fifth from the others'.", "check_against_measurements": {"summary": "Against measurements on chalcogenide films and glasses, this method's mean error, and its root-mean-square error in a change, were: density 3% low and 4% (32 cases, and 1 with no value); Young's modulus 14% low and 20% (32 cases); index 7% high and 11% (18 cases); dielectric constant κ 4% high and 24% (8 cases, and 2 with no value); Tauc gap 22% low and 29% (27 cases). Over amorphous materials of all sorts, they were 1% high and 2% for 50 bond lengths, and 1% high and 13% for 53 coordination numbers. Between like materials the Tauc gap did no better than predicting no change. There were too few cases to judge dielectric constant κ. No formation energy or thermal conductivity was compared.", "properties": {"density": {"bar": "met", "least_change_taken_as_resolved": "10%"}, "Young's modulus": {"bar": "missed, with an error in a change of 20%, against a bar of 13% and 44% for predicting no change", "least_change_taken_as_resolved": "22%"}, "refractive index": {"bar": "missed, with an error in a change of 11%, against a bar of 3.5% and 22% for predicting no change", "least_change_taken_as_resolved": "13%"}, "mean bond length": {"bar": "missed, with an error in a change of 2.7% among films, against a bar of 2% and 22% for predicting no change", "least_change_taken_as_resolved": "4%"}, "mean coordination number": {"bar": "missed, with an error in a change of 13% (15% among films), against a bar of 10% and 69% for predicting no change", "least_change_taken_as_resolved": "17%"}}, "failed": {"Tauc gap, between like materials": "an error in a change of 29%, against a bar of 9% and 24% for predicting no change"}}, "doubts": ["Its gap in r²SCAN is under 0.25 eV on the spectrum's finer mesh, and defect levels often inflate such a cell's ε∞, which here is 20.2."], "atoms_in_the_cell": {"Ge": 17, "Sb": 18, "Te": 65}, "density_g_per_cm3": 5.689, "youngs_modulus_gpa": 23.015, "mean_coordination": 2.72, "mean_bond_length_angstrom": 2.799, "formation_energy_ev_per_atom": 0.036, "refractive_index": 5.064, "tauc_gap_ev": 0.494, "bulk_modulus_gpa": 19.203, "shear_modulus_gpa": 8.85, "electronic_dielectric_constant": 20.224, "hse06_gap_between_levels_at_gamma_ev": 0.557, "failures": [], "structure_from_the_learned_potential": {"cubic_cell_side_angstrom": 14.996, "positions_angstrom": {"Ge": [[12.39, 7.381, 10.813], [13.963, 9.815, 7.598], [13.575, 12.825, 13.336], [2.145, 8.44, 4.858], [12.951, 7.415, 4.954], [6.453, 4.867, 8.801], [13.06, 13.811, 3.789], [2.736, 13.623, 0.828], [4.682, 5.059, 12.419], [10.728, 11.794, 7.315], [1.966, 11.524, 12.822], [10.592, 10.561, 3.426], [14.044, 0.28, 13.791], [13.655, 5.598, 11.983], [13.138, 6.194, 14.506], [3.621, 5.27, 6.076], [0.877, 8.572, 10.661]], "Sb": [[3.39, 0.57, 6.591], [0.403, 5.111, 3.203], [3.67, 6.804, 1.242], [5.727, 8.319, 7.109], [9.293, 7.828, 0.656], [9.08, 3.563, 5.628], [6.269, 13.025, 3.053], [8.721, 10.734, 10.501], [1.819, 3.397, 14.661], [9.551, 11.985, 14.618], [12.895, 4.129, 8.03], [1.762, 0.645, 4.16], [9.677, 9.339, 7.516], [2.721, 0.164, 10.661], [6.324, 12.416, 7.499], [10.848, 4.623, 2.155], [6.837, 3.315, 2.546], [10.23, 0.916, 12.382]], "Te": [[11.013, 13.166, 12.202], [8.244, 5.754, 3.026], [1.452, 14.38, 8.286], [0.384, 10.927, 14.818], [10.557, 4.634, 9.444], [0.401, 13.197, 4.818], [14.054, 9.941, 5.01], [14.711, 2.45, 5.051], [4.435, 0.032, 2.241], [1.038, 6.26, 6.037], [1.429, 9.646, 8.379], [2.857, 3.883, 2.458], [12.491, 7.648, 8.165], [10.89, 9.247, 13.703], [5.406, 14.085, 10.069], [10.348, 8.316, 4.915], [4.684, 9.555, 0.532], [10.488, 5.247, 14.345], [8.512, 14.377, 0.96], [12.802, 3.261, 11.043], [2.974, 9.259, 12.054], [0.263, 1.962, 12.182], [9.891, 7.67, 11.555], [4.47, 11.056, 4.19], [3.109, 2.911, 10.047], [12.439, 0.02, 9.851], [3.888, 13.146, 13.56], [11.686, 4.597, 5.385], [6.172, 5.406, 14.646], [12.678, 1.376, 3.464], [9.193, 1.885, 3.293], [12.983, 12.084, 8.55], [7.553, 10.339, 5.79], [0.689, 0.338, 0.929], [11.812, 1.393, 14.699], [7.365, 11.536, 12.892], [7.293, 4.635, 11.203], [6.381, 2.374, 7.852], [4.725, 7.277, 4.474], [7.903, 6.489, 7.325], [13.695, 9.445, 11.761], [0.787, 5.963, 10.468], [12.272, 13.21, 1.33], [8.359, 10.416, 2.01], [5.425, 3.161, 5.021], [2.115, 6.18, 13.913], [2.133, 3.042, 7.429], [13.889, 3.965, 0.822], [8.961, 13.167, 8.778], [10.649, 12.907, 4.852], [4.257, 2.527, 13.297], [6.8, 8.077, 14.026], [0.317, 12.721, 11.214], [3.324, 12.311, 6.39], [1.18, 7.859, 2.328], [6.149, 9.999, 9.744], [12.156, 7.28, 2.28], [12.626, 10.456, 1.697], [6.782, 1.502, 10.606], [9.559, 1.51, 7.513], [12.37, 1.275, 7.408], [7.754, 0.931, 13.816], [4.179, 6.159, 8.685], [2.305, 11.176, 1.89], [6.952, 14.396, 5.392]]}}, "structure_relaxed_by_dft": {"cubic_cell_side_angstrom": 15.067, "positions_angstrom": {"Ge": [[12.369, 7.491, 10.84], [14.046, 9.855, 7.703], [13.709, 12.917, 13.34], [1.755, 8.585, 5.0], [12.945, 7.349, 4.917], [6.422, 4.918, 8.986], [13.263, 13.935, 3.757], [2.655, 13.635, 0.71], [4.895, 5.341, 12.487], [10.883, 11.841, 7.308], [1.944, 11.565, 12.75], [10.863, 10.543, 3.386], [14.105, 0.31, 13.745], [13.572, 5.676, 12.073], [13.11, 6.319, 14.629], [3.142, 5.617, 6.717], [0.904, 8.59, 10.685]], "Sb": [[3.597, 0.284, 6.497], [0.508, 5.02, 3.192], [3.653, 6.938, 1.286], [5.753, 8.376, 7.292], [9.313, 7.853, 0.639], [9.035, 3.681, 5.627], [6.194, 12.852, 2.867], [8.954, 10.755, 10.614], [1.785, 3.643, 14.608], [9.672, 12.014, 14.822], [12.876, 4.063, 8.052], [1.825, 0.628, 4.154], [9.81, 9.357, 7.597], [2.6, 0.29, 10.677], [6.512, 12.433, 7.486], [10.857, 4.636, 2.228], [6.914, 3.281, 2.522], [10.27, 0.773, 12.432]], "Te": [[11.152, 13.09, 12.305], [8.258, 5.759, 3.068], [1.346, 14.912, 8.179], [0.411, 10.558, 14.693], [10.582, 4.731, 9.449], [0.495, 13.222, 4.767], [14.167, 9.913, 5.081], [14.99, 2.457, 5.347], [4.368, 14.946, 2.201], [0.709, 6.43, 6.35], [1.504, 9.718, 8.426], [2.972, 3.91, 2.235], [12.478, 7.69, 8.206], [11.116, 9.202, 13.862], [5.23, 14.078, 10.093], [10.413, 8.346, 4.937], [4.613, 9.729, 0.628], [10.53, 5.232, 14.455], [8.554, 14.394, 1.012], [12.838, 3.308, 11.06], [3.094, 9.387, 11.913], [0.193, 2.054, 12.146], [9.883, 7.851, 11.697], [4.304, 10.987, 4.19], [3.293, 3.02, 10.276], [12.494, 0.025, 9.858], [3.871, 13.151, 13.54], [11.734, 4.636, 5.376], [6.148, 5.671, 14.851], [12.912, 1.425, 3.638], [9.302, 1.945, 3.326], [13.126, 12.219, 8.547], [7.577, 10.259, 5.871], [0.737, 0.41, 0.773], [11.874, 1.344, 14.713], [7.527, 11.5, 13.015], [7.368, 4.665, 11.366], [6.393, 2.424, 7.918], [4.497, 6.917, 4.892], [7.911, 6.524, 7.513], [13.748, 9.647, 11.566], [0.672, 5.985, 10.591], [12.516, 13.236, 1.31], [8.532, 10.383, 2.108], [5.53, 3.062, 4.915], [2.131, 6.437, 13.994], [2.452, 3.104, 7.288], [13.947, 4.053, 0.948], [9.135, 13.253, 8.697], [10.87, 12.919, 4.797], [4.209, 2.763, 13.114], [6.843, 8.342, 14.074], [0.338, 12.876, 11.166], [3.46, 12.253, 6.508], [1.001, 7.801, 2.455], [6.34, 10.075, 9.832], [12.059, 7.348, 2.283], [12.971, 10.498, 1.624], [6.808, 1.245, 10.562], [9.409, 1.622, 7.588], [12.242, 1.209, 7.398], [7.726, 0.592, 13.758], [4.158, 6.355, 9.112], [2.174, 11.164, 1.792], [7.058, 14.239, 5.141]]}}, "run_times": ["melt and quench on a learned NEP in LAMMPS, and an anneal on PET-MAD-S 1.6, 6 runs (100 atoms): 651 to 1,171 s each on 4 vCPUs (AMD EPYC, Intel Xeon).", "r²SCAN+rVV10 relaxation in VASP, 6 runs (100 atoms): 673 to 1,777 s each on 16 vCPUs (AMD EPYC, Intel Xeon).", "r²SCAN response to a field in VASP, with no result, 3 runs: 61 to 184 s each on 16 vCPUs (AMD EPYC, Intel Xeon).", "r²SCAN+rVV10 elastic constants in VASP, 6 runs (100 atoms): 927 to 1,381 s each on 16 vCPUs (AMD EPYC, Intel Xeon).", "HSE06 levels in VASP, 4 runs (100 atoms): 194 to 304 s each on 16 vCPUs (AMD EPYC, Intel Xeon).", "r²SCAN optical spectrum in VASP, 4 runs (100 atoms): 474 to 1,110 s each on 16 vCPUs (AMD EPYC, Intel Xeon).", "r²SCAN response to a field in VASP (100 atoms): 4,838 s on 16 vCPUs (AMD EPYC).", "r²SCAN+rVV10 force constants in VASP (100 atoms): 1,827 s on 16 vCPUs (Intel Xeon)."]}